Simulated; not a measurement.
{"formula": "MgPt2Zn6", "space_group": "C2/m", "property": "plasma frequency and Fermi velocity", "method": {"name": "r²SCAN", "program": "The DFT code and BoltzTraP2 26.3.1", "known_error": "In our tests on 28 metals, its plasma frequencies missed the measured ones by 13% in the median and were mostly too high, most of all in the magnets Fe and FeSn, at 1.7 and 2.6 times the measured."}, "notes": ["BoltzTraP2 interpolated the bands from 1214 irreducible k-points. The sums over the Fermi surface are at 300 K, without spin–orbit coupling. The plasma frequency is Drude's, unscreened. All electrons are taken to have one mean free path λ, which isn't calculated. Correlations that make electrons heavier are left out."], "caution": "The crystal's structure or ground state is in some doubt; see the notes after the results.", "values": {"plasma_frequency_eV": 6.31, "rms_fermi_velocity_1e5_m_per_s": 9.98, "resistivity_times_mean_free_path_1e-16_ohm_m2": 12.8, "lowest_plasma_frequency_eV": 5.63, "highest_plasma_frequency_eV": 6.99, "resistivity_times_mean_free_path_along_best_axis_1e-16_ohm_m2": 11.0, "resistivity_times_mean_free_path_along_worst_axis_1e-16_ohm_m2": 14.8}, "structure": {"cell": {"a": 8.737, "b": 3.787, "c": 8.244, "beta": 70.78}, "sites": [["Mg", "2a", 0, 0, 0], ["Pt", "4i", 0.3284, 0, 0.2252], ["Zn", "4i", -0.0021, 0, 0.3375], ["Zn", "4i", 0.3353, 0, 0.8828], ["Zn", "4i", 0.3322, 0, 0.5539]], "relaxed_in": "r²SCAN", "starting_structure": "a calculated one from the Alexandria database"}, "ground_state": {"method": "r²SCAN", "program": "dft", "energy_above_hull_meV_per_atom": 32, "magnetic_order": "none"}, "notes_on_the_results": {"notes": ["The plasma frequency is 6.99 eV at 19° from the normal to the ab plane, 6.24 along b and 5.63 at 19° from a, with a root mean square of 6.31. On their own k-mesh, these sums have 0.22 states per eV and atom at the Fermi level.", "The resistivity times λ is 11.0 × 10⁻¹⁶ Ω m² at 18° from the normal to the ab plane, 13.2 along b and 14.8 at 18° from a, with a harmonic mean of 12.8.", "The remaining notes are on the crystal's structure and ground state.", "The crystal's relaxation moved far from the starting structure."]}, "run_times": {"this_property": ["r²SCAN single point with band energies, 5 runs (9 atoms, 384 k-points): from 11 s (bands at 164 k-points) to 24 s (bands at 1,214 k-points) on 16 vCPUs (AMD EPYC), summing to 93 s.", "BoltzTraP2, band interpolation and Boltzmann transport, 3 runs (9 atoms, 6 bands): from 11 s (164 irreducible k-points) to 15 s (1,214 irreducible k-points) on 4 vCPUs (AMD EPYC), summing to 38 s.", "Together these used 27 vCPU-minutes."]}}